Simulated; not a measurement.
{"formula": "MnGa2S4", "space_group": "I-4", "property": "orbital make-up of the electronic states", "method": {"name": "r²SCAN, with Löwdin's projections of the states", "program": "our DFT code", "known_error": "In our tests on 61 crystals, our DFT code and VASP agreed within 0.05 eV on a centre and 1 point on a share nine times in ten, but another choice of orbitals often changes a share by 10 to 60% of itself, and typically moves a centre by 0.1 eV, or by 0.3 for an early metal's d and 0.7 for a metal's p."}, "notes": ["Our DFT code projects the states on free atoms' orbitals, made orthogonal by Löwdin's method, and our own script averages over energy, so counts and shares are approximate.", "A shell's centre is the mean energy of the middle 80% of its filled states, over all its element's atoms, and its marks are the means around their 10% and 90% points. Its count includes its share of the bonds, so a formally empty shell has one too.", "Energies are from the valence-band top, and states are counted down to −12 eV, or −17 for Ga 4s, Ga 4p and S 3p. A shell may have gaps between its marks, so its centre is a mean and needn't be a level. Weight in a distant band can pull a mark far out, and the centre too.", "The shares of the highest filled and the lowest empty state are means over any states that are degenerate with them. Those within 0.3 eV can differ, since a flatter band nearby can outweigh that state.", "The rest of the states lies in shells that aren't named, such as most elements' outer s, or in no orbital, as between the atoms. Most metals' empty p shells aren't projected on, so their neighbours' counts and shares take in part of that weight.", "The remaining notes are on the crystal's structure and ground state.", "r²SCAN can choose the wrong magnetic order, or give one to a crystal that really has none."], "caution": "The crystal's structure or ground state is in some doubt; see the notes after the results.", "structure": {"cell": {"a": 5.458, "c": 10.278}, "sites": [["Mn", "2a", 0, 0, 0], ["Ga", "2b", 0, 0, 0.5], ["Ga", "2c", 0, 0.5, 0.25], ["S", "8g", 0.2393, 0.24, 0.369]], "relaxed_in": "r²SCAN", "starting_structure": "a calculated one from the Materials Project"}, "values": {"filled_shells": {"Mn 3d": {"electrons_per_atom": 5.3, "centre_eV": -2.31, "lower_mark_eV": -3.7, "upper_mark_eV": -0.5}, "Ga 4s": {"electrons_per_atom": 1.0, "centre_eV": -7.7, "lower_mark_eV": -13.4, "upper_mark_eV": -4.5}, "Ga 4p": {"electrons_per_atom": 1.7, "centre_eV": null, "lower_mark_eV": null, "upper_mark_eV": -1.9}, "S 3p": {"electrons_per_atom": 4.7, "centre_eV": -2.55, "lower_mark_eV": -5.4, "upper_mark_eV": -0.7}}, "shares_within_0.3_eV_of_the_valence_band_top_percent": {"S 3p": 70, "Mn 3d": 25, "Ga 4p": 2, "the rest": 3}, "shares_within_0.3_eV_of_the_conduction_band_bottom_percent": {"Mn 3d": 63, "Ga 4s": 12, "S 3p": 9, "Ga 4p": 5, "the rest": 11}, "shares_of_the_highest_filled_state_percent": {"S 3p": 73, "Mn 3d": 22, "Ga 4p": 2, "the rest": 3}, "shares_of_the_lowest_empty_state_percent": {"Mn 3d": 60, "Ga 4s": 16, "S 3p": 12, "Ga 4p": 1, "the rest": 10}}, "ground_state": {"method": "r²SCAN", "program": "our DFT code", "energy_above_hull_meV_per_atom": 0, "magnetic_order": "antiferromagnetic"}, "notes_on_the_results": {"notes": ["Part of Ga 4p lies far down, among the s bands, which pull its lower mark down to −12.7 eV, and can pull its centre too, which comes out at −6.16 eV, so neither is given as a value.", "The remaining notes are on the crystal's structure and ground state.", "Without a U, the gap in r²SCAN of a compound with moments on an open d shell can be several times too narrow."]}, "run_times": {"this_property": ["Our DFT code, r²SCAN single point with density of states (14 atoms, 75 k-points, 720-point k-mesh for the density of states, spin-polarised): 2.8 min on 16 vCPUs (AMD EPYC)."]}}